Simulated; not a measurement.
{"formula": "InS", "space_group": "R3m", "property": "point defect", "of": {"defect": "Se on S's site", "site": ["S", "3a", 0, 0, 0.4959]}, "method": {"name": "HSE06 supercell at one k-point, with the atoms held where r²SCAN+rVV10 left them after a search in PBEsol, and corrected for its size", "program": "VASP 6.6.1, with our DFT code for the band gap and the permittivities, and pydefect 0.10.1 for the correction"}, "notes": ["Charges from +2 to −2 were calculated, in a supercell of 48 atoms whose images lie 11.4 Å apart. There, at one mean-value k-point, away from Γ, VASP relaxed 16 defect structures with PBEsol, and then, with r²SCAN+rVV10, the best at each charge that the defect held. A relaxation stops, often at its first step in the second functional, once it is predicted to gain under 4 meV more in the first or 8 meV in the second, and that gain is counted. One that runs out of steps may have up to 50 meV left. The size correction (after Kumagai and Oba) uses a static permittivity of 6.7 to 9.8 by axis. Of two sites it is on the one that is lowest at a charge of 0, by 0.00 eV in PBEsol. Its other charges were started only there, and on another site its levels may differ.", "VASP then ran HSE06 on one of the defect's structures and on the perfect cell, with the atoms held. Those are the states that were stable in r²SCAN or might become so, and the hybrid hasn't tested any other charge. The valence-band top is the perfect cell's highest level, moved by r²SCAN's step from its k-point to the true top, and the gap of 1.7 eV is HSE06's by our DFT code.", "An electron that might trap itself beside it wasn't sought. Only the nearest neighbours are listed, so longer bonds may be left out.", "The remaining notes are on the crystal's structure and ground state.", "The gap in r²SCAN+rVV10 is typically 20 to 30% too narrow, by our tests."], "values": {"host_band_gap_eV": 1.66, "stable_charges": [0], "transition_levels": []}, "structure": {"cell": {"a": 3.869, "c": 24.354}, "sites": [["In", "3a", 0, 0, 0], ["In", "3a", 0, 0, 0.1146], ["S", "3a", 0, 0, 0.2853], ["S", "3a", 0, 0, 0.4959]], "relaxed_in": "r²SCAN+rVV10", "starting_structure": "a calculated one from the Open Quantum Materials Database"}, "ground_state": {"method": "r²SCAN+rVV10", "program": "our DFT code", "energy_above_hull_meV_per_atom": 14, "magnetic_order": "none"}, "notes_on_the_results": {"notes": ["The defect is neutral at every Fermi level, with no level found in the gap. No positive state was found to be stable in the gap. No negative state was found to be stable in the gap.", "Counting from the valence-band top, the study from r²SCAN+rVV10's energies, in the same gap, has no level in the gap.", "At a charge of 0, it has 3 In at 2.62 Å, where S had 3 In at 2.52 Å.", "The remaining notes are on the crystal's structure and ground state.", "The crystal lies 14 meV per atom above another structure of this formula, a measured one (COD 1540925) in space group Pnnm."], "on_the_method": {"known_error": "This sort of defect wasn't checked systematically, but donors' levels deeper than 0.1 eV were 0.3 eV from measured ones on average, and anion vacancies' 0.5 eV."}}, "run_times": {"this_property": ["Our DFT code, r²SCAN single point, 2 runs (4 atoms): 6 s (100 k-points) and 9 s (432 k-points) on 4 vCPUs (AMD EPYC).", "Our DFT code, r²SCAN single point with band energies, 2 runs (4 atoms, 100 k-points): 6 s (bands at 3 k-points) and 9 s (bands at 82 k-points) on 4 vCPUs (AMD EPYC).", "Our DFT code, HSE06 single point with band energies (4 atoms, 196 k-points, bands at 1 k-point): 36 s on 16 vCPUs (AMD EPYC).", "Our DFT code, r²SCAN single point with band energies (4 atoms, 256 k-points, bands at 4 k-points): 6 s on 4 vCPUs (AMD EPYC).", "Our DFT code, r²SCAN DFPT Γ-point phonons, permittivity and Born charges with their ground state (4 atoms, 256 k-points, 1,372-point k-mesh for the density and further k-points of its own for the field's response): 35 s on 16 vCPUs (AMD EPYC).", "pydefect, finite-size charge corrections, 13 runs: 2 s each on 4 vCPUs (Intel Xeon), summing to 26 s.", "Its runs, timed or not, include those on the perfect crystal, and the semilocal search for the defect's structures."]}}